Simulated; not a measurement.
{"property": "hyperfine couplings of a paramagnetic defect, as ESR and ENDOR would see them", "host": "zircon, ZrSiO₄", "formula": "ZrSiO4", "defect": "N on a site of O next to Y on a site of Zr", "symbol": "N_O–Y_Zr", "charge": 0, "spin_S": "1", "method": "Every coupling is calculated by DFT, and not measured, in the plane-wave PAW program VASP 6.6.1 (a patched build), with the tensors as in Szász, Hornos, Marsman and Gali (Phys. Rev. B 88, 075202). Each is under its method's name: the screened hybrid HSE06; DD-PBE0, an unscreened hybrid with a share of 1/ε∞ = 0.257 of exact exchange (with ε∞ from r²SCAN in our DFT code); the meta-GGA r²SCAN; or the GGA PBEsol. With less exact exchange a trapped carrier tends to spread further. The cell has 180 sites, on r²SCAN's lattice from our DFT code, with the Γ point alone, a cutoff of 400 eV and the PAW files N, O, Si_GW, Y_sv and Zr_sv_GW. The starting structure and the spin came from an earlier search over sites, shapes and spins, in r²SCAN and HSE06 in our DFT code. HSE06 relaxed it at that spin, aiming at forces under 0.05 eV/Å. Each method was then made self-consistent at that one structure and spin, from HSE06's orbitals. The contact term includes VASP's perturbative term for the core's polarisation at N and O, which VASP finds with a GGA's potential in every method. It leaves out the frozen core's polarisation at Si, Y and Zr. The calculation is scalar-relativistic, with no spin–orbit coupling, and so has no g shift and no orbital term. It has no vibrations either. Nuclear spins, moments and abundances are from EasySpin's table, after Stone (IAEA INDC(NDS)-0658 and 0650).", "lab_check": "For nuclei other than transition-metal guests' own, the method passed its check against 73 measured couplings of 45 centres: HSE06's median error in a coupling's size was 7%, with 65 within 30%. DD-PBE0's was 7%, r²SCAN's 10% and PBEsol's 19%. HSE06's median error in 16 measured quadrupole couplings' sizes was 8%, and 58 of 71 centres had the point group of their source's model. Signs weren't checked, and many of the measured values were read from abstracts or from others' tables. Another 8 measured centres have no finished calculation.", "known_error": "In tests in HSE06 on a few centres, the largest coupling of the atom with the most spin changed by up to 7% in a cell twice as large (5 centres, in SiC, AlN, Si₃N₄ and HfO₂), by up to 3% with a higher cutoff and finer grids (9 centres), and by under 1% when relaxed further (10). In the first two of those tests, weaker couplings changed by up to 11% and 6%. All of those were at the Γ point. For five more centres in smaller cells of InGaZnO₄, In₂O₃ and ZnO, three of them at a mean-value point, the higher cutoff and finer grids changed none by over 4%. In narrower gaps the spin reaches further, and the errors are larger: for Se⁺ in Si, in PBEsol, 512 sites on a mesh changed the nearest Si's coupling by about 20%, and a weaker one by over a factor of two. Each PAW file was tested on a few small radicals or free ions, against all-electron X2C in PySCF in the same functional, with the coupling's operator by our own code. Each isotope below has VASP's error in a for the worst test with s-like spin, and for the worst with pure p or d spin, whose a comes from polarisation alone, where there was such a test. Those errors are percentages of the all-electron HSE06 value, and a positive one lies on the side away from zero. With p or d spin, much of r²SCAN's and PBEsol's difference from HSE06 in a is this error in the core's treatment, so b and the atoms' spins compare the functionals more fairly. The field gradients weren't tested in that way. Quadrupole couplings of B, Zn, Ga, Ge and In may be somewhat off. Searching 61 defects again, with three times the random moves, found a lower state at 7 of their 183 stable charges (4%).", "definitions": "Couplings are for H = S·A·I, with the state's whole spin S, and include the sign of the isotope's magnetic moment. The isotropic part a is the contact term. The axial part b is half of the dipolar principal value of largest size, so an axial tensor has a + 2b along its axis and a − b across it. At g = 2, 28.0 MHz splits a line by 1 mT. Vzz is the electric field gradient's principal value of largest size, and η is |Vxx − Vyy|/|Vzz|. In the methods other than HSE06, b and Vzz are from the principal values whose axes lie nearest to HSE06's. An atom's spin is the net spin, in electrons, of all the space that is nearer to it than to any other atom, so a vacancy's is shared among its neighbours. The parts by angular momentum are those within its PAW sphere, which misses much of a diffuse orbital and can take in some of a neighbour's. Places are in Å from the defect's middle. They and the axes are in the Cartesian frame of the primitive cell below. A small v is a vacancy.", "notes": ["Another state, with S = 0, was relaxed too, and in HSE06 lies 0.20 eV above this one.", "A small a of Zr is rough, and wasn't used in finding the point group. The couplings were calculated with VASP's fine grid doubled. "], "structure_in_HSE06": {"in_words": "One N lies 0.31 Å from a 3-fold site of O, with 1 Si at 1.78 Å, 1 Zr at 2.26 Å and 1 Y at 2.69 Å. One Y lies on an 8-fold site of Zr, with 7 O at 2.20 to 2.38 Å and 1 N at 2.69 Å. Those two atoms are 2.69 Å apart.", "atoms_as_element_x_y_z_spin": ["N 0.00 -0.70 1.15 1.70", "Y 0.00 0.70 -1.15 0.01", "Si 0.00 0.82 2.07 0.00", "O 0.01 2.87 -1.46 0.00", "O -2.16 0.62 -0.64 0.01", "O 2.16 0.61 -0.64 0.01", "Zr 0.00 -2.82 0.39 -0.02", "O 0.00 -1.55 -1.41 0.02", "O -1.26 0.66 -3.08 0.00", "O 1.26 0.65 -3.08 0.00", "O 0.00 1.90 0.91 0.04", "O -1.21 -2.67 2.34 0.06", "O 1.21 -2.67 2.35 0.06", "O 1.24 0.73 3.08 0.03", "O -1.24 0.73 3.08 0.03", "Si 0.00 0.65 -4.10 0.00"]}, "spin_on_all_atoms_by_element": {"HSE06": {"N": 1.7, "O": 0.31, "Si": 0.0, "Y": 0.01, "Zr": -0.02}, "DD-PBE0": {"N": 1.7, "O": 0.3, "Si": 0.0, "Y": 0.01, "Zr": -0.02}, "r²SCAN": {"N": 1.64, "O": 0.38, "Si": -0.01, "Y": 0.01, "Zr": -0.02}, "PBEsol": {"N": 1.52, "O": 0.48, "Si": 0.0, "Y": 0.01, "Zr": -0.01}}, "isotopes": {"¹⁴N": {"I": "1", "γ/2π_MHz/T": 3.078, "Q_barn": 0.02044, "natural_abundance_percent": 99.632, "tests_on_radicals": {"with s-like spin": {"all_electron_a_in_HSE06_MHz": 127, "VASP's_error_percent": {"HSE06": 2, "r²SCAN": 13, "PBEsol": 5}}, "with pure p spin": {"all_electron_a_in_HSE06_MHz": 26.2, "VASP's_error_percent": {"HSE06": 6, "r²SCAN": 67, "PBEsol": 22}}, "VASP's_error_in_b_in_HSE06_percent": 3}}, "⁸⁹Y": {"I": "1/2", "γ/2π_MHz/T": -2.095, "natural_abundance_percent": 100.0, "tests_on_radicals": {"with pure d spin": "none", "with s-like spin": {"all_electron_a_in_HSE06_MHz": -782, "VASP's_error_percent": {"HSE06": 3, "r²SCAN": 4, "PBEsol": 3}}, "VASP's_error_in_b_in_HSE06_percent": 8}}, "²⁹Si": {"I": "1/2", "γ/2π_MHz/T": -8.465, "natural_abundance_percent": 4.6832, "tests_on_radicals": {"with s-like spin": {"all_electron_a_in_HSE06_MHz": -416, "VASP's_error_percent": {"HSE06": 1, "r²SCAN": -5, "PBEsol": 2}}, "with pure p spin": {"all_electron_a_in_HSE06_MHz": -145, "VASP's_error_percent": {"HSE06": 3, "r²SCAN": -15, "PBEsol": 8}}, "VASP's_error_in_b_in_HSE06_percent": -1}}, "¹⁷O": {"I": "5/2", "γ/2π_MHz/T": -5.774, "Q_barn": -0.0256, "natural_abundance_percent": 0.038, "tests_on_radicals": {"with s-like spin": {"all_electron_a_in_HSE06_MHz": -275, "VASP's_error_percent": {"HSE06": 3, "r²SCAN": 15, "PBEsol": 6}}, "with pure p spin": {"all_electron_a_in_HSE06_MHz": -58.8, "VASP's_error_percent": {"HSE06": 5, "r²SCAN": 69, "PBEsol": 19}}, "VASP's_error_in_b_in_HSE06_percent": 2}}, "⁹¹Zr": {"I": "5/2", "γ/2π_MHz/T": -3.975, "Q_barn": -0.176, "natural_abundance_percent": 11.22, "tests_on_radicals": {"with pure d spin": {"all_electron_a_in_HSE06_MHz": 241, "VASP's_error_percent": {"HSE06": 16, "r²SCAN": 58}}, "with s-like spin": {"all_electron_a_in_HSE06_MHz": -255, "VASP's_error_percent": {"HSE06": -12, "r²SCAN": -9, "PBEsol": -10}}, "VASP's_error_in_b_in_HSE06_percent": 0}}}, "about_the_shells": "No symmetry was imposed on the runs. The approximate point group has those of the crystal's operations that keep the nearby atoms within 0.07 Å (0.2 Å in a flexible network, if its bonds match), and the main spins and their couplings within 15%, in HSE06 or on a mesh if one was run. Spins and tensors are averaged over it, since the supercell and its k-point often have less symmetry than the defect. Where they split like nuclei by more than that, the group found is too low. A shell is the nuclei of one element that lie about as far from the defect's middle and whose principal values match within about 5% of the largest, by symmetry or by chance. Its values are their mean, and its place, neighbours and axis are those of one of them. Only the defect's own atoms, those with the most spin and the most strongly coupled are given, and none that lies nearly as close to the defect's image in the next cell. The values are for one frozen structure, whose spin can be gathered on fewer atoms than ESR finds. A real centre that hops or tunnels between like distortions shows their average, and one on another of the host's sites may differ.", "approximate_point_group": "Cs", "shells": [{"nucleus": "¹⁴N", "count": 1, "role": "the defect's own and the one with the most spin in HSE06", "place_Å": "0.00 -0.70 1.15", "neighbours": "1 Si at 1.78 Å, 1 Zr at 2.26 Å and 1 Y at 2.69 Å", "spin_on_each_atom": {"HSE06": 1.696, "DD-PBE0": 1.701, "r²SCAN": 1.638, "PBEsol": 1.517}, "spin_in_its_sphere_in_HSE06": {"s": 0.036, "p": 1.109}, "isotropic_a_MHz": {"HSE06": 19.2, "DD-PBE0": 19.3, "r²SCAN": 43.8, "PBEsol": 16.1}, "core's_part_of_a_in_HSE06_MHz": -41.4, "axial_b_MHz": {"HSE06": -20.9, "DD-PBE0": -21.0, "r²SCAN": -20.4, "PBEsol": -18.3}, "principal_values_in_HSE06_MHz": [41.4, 38.9, -22.6], "axis_of_b_in_HSE06": "0.00 0.85 0.52", "quadrupole_coupling_eQVzz/h_MHz": {"HSE06": -5.38, "DD-PBE0": -5.41, "r²SCAN": -5.12, "PBEsol": -4.61}, "η_in_HSE06": 0.01}, {"nucleus": "⁸⁹Y", "count": 1, "role": "the defect's own", "place_Å": "0.00 0.70 -1.15", "from_the_nearest_atom_with_the_most_spin_Å": 2.69, "neighbours": "7 O at 2.20 to 2.38 Å and 1 N at 2.69 Å", "spin_on_each_atom": {"HSE06": 0.013, "DD-PBE0": 0.013, "r²SCAN": 0.012, "PBEsol": 0.014}, "spin_in_its_sphere_in_HSE06": {"s": -0.001, "p": 0.007, "d": 0.008, "f": 0.003}, "isotropic_a_MHz": {"HSE06": 0.62, "DD-PBE0": 0.58, "r²SCAN": 1.22, "PBEsol": 1.19}, "axial_b_MHz": {"HSE06": -1.18, "DD-PBE0": -1.18, "r²SCAN": -1.26, "PBEsol": -1.17}, "principal_values_in_HSE06_MHz": [1.81, 1.79, -1.73], "axis_of_b_in_HSE06": "0.00 -0.66 0.75"}, {"nucleus": "²⁹Si", "count": 1, "place_Å": "0.00 0.82 2.07", "from_the_nearest_atom_with_the_most_spin_Å": 1.78, "neighbours": "3 O at 1.58 to 1.60 Å and 1 N at 1.78 Å", "spin_on_each_atom": {"HSE06": 0.001, "DD-PBE0": 0.001, "r²SCAN": -0.006, "PBEsol": 0.002}, "spin_in_its_sphere_in_HSE06": {"s": -0.006, "p": -0.015, "d": 0.004}, "isotropic_a_MHz": {"HSE06": 25.1, "DD-PBE0": 25.1, "r²SCAN": 27.5, "PBEsol": 23.8}, "axial_b_MHz": {"HSE06": -0.35, "DD-PBE0": -0.35, "r²SCAN": -0.14, "PBEsol": -0.34}, "principal_values_in_HSE06_MHz": [25.5, 25.4, 24.4], "axis_of_b_in_HSE06": "0.00 0.83 0.56"}, {"nucleus": "¹⁷O", "count": 2, "place_Å": "1.21 -2.67 2.35", "from_the_nearest_atom_with_the_most_spin_Å": 2.6, "neighbours": "1 Si at 1.63 Å and 2 Zr at 2.15 to 2.30 Å", "spin_on_each_atom": {"HSE06": 0.061, "DD-PBE0": 0.06, "r²SCAN": 0.071, "PBEsol": 0.086}, "spin_in_its_sphere_in_HSE06": {"s": 0.002, "p": 0.054}, "isotropic_a_MHz": {"HSE06": -8.35, "DD-PBE0": -8.33, "r²SCAN": -9.97, "PBEsol": -7.04}, "core's_part_of_a_in_HSE06_MHz": 4.47, "axial_b_MHz": {"HSE06": -5.7, "DD-PBE0": -5.62, "r²SCAN": -6.51, "PBEsol": -7.24}, "principal_values_in_HSE06_MHz": [-19.7, -2.72, -2.58], "axis_of_b_in_HSE06": "-0.33 0.85 -0.41", "quadrupole_coupling_eQVzz/h_MHz": {"HSE06": -2.46, "DD-PBE0": -2.46, "r²SCAN": -2.22, "PBEsol": -2.06}, "η_in_HSE06": 0.73}, {"nucleus": "⁹¹Zr", "count": 1, "place_Å": "0.00 -2.82 0.39", "from_the_nearest_atom_with_the_most_spin_Å": 2.26, "neighbours": "7 O at 2.06 to 2.30 Å and 1 N at 2.26 Å", "spin_on_each_atom": {"HSE06": -0.018, "DD-PBE0": -0.018, "r²SCAN": -0.022, "PBEsol": -0.017}, "spin_in_its_sphere_in_HSE06": {"s": -0.004, "p": -0.001, "d": -0.015}, "isotropic_a_MHz": {"HSE06": 9.98, "DD-PBE0": 9.61, "r²SCAN": 10.4, "PBEsol": 8.36}, "axial_b_MHz": {"HSE06": 0.49, "DD-PBE0": 0.51, "r²SCAN": 0.58, "PBEsol": 0.34}, "principal_values_in_HSE06_MHz": [11.0, 9.84, 9.12], "axis_of_b_in_HSE06": "0.00 0.97 0.22", "quadrupole_coupling_eQVzz/h_MHz": {"HSE06": -15.9, "DD-PBE0": -16.0, "r²SCAN": -16.3, "PBEsol": -16.9}, "η_in_HSE06": 0.8}, {"nucleus": "¹⁷O", "count": 1, "place_Å": "0.00 1.90 0.91", "from_the_nearest_atom_with_the_most_spin_Å": 2.61, "neighbours": "1 Si at 1.58 Å, 1 Zr at 2.16 Å and 1 Y at 2.38 Å", "spin_on_each_atom": {"HSE06": 0.043, "DD-PBE0": 0.043, "r²SCAN": 0.051, "PBEsol": 0.061}, "spin_in_its_sphere_in_HSE06": {"s": 0.001, "p": 0.038}, "isotropic_a_MHz": {"HSE06": -3.0, "DD-PBE0": -3.0, "r²SCAN": -3.86, "PBEsol": -1.75}, "core's_part_of_a_in_HSE06_MHz": 3.21, "axial_b_MHz": {"HSE06": -2.88, "DD-PBE0": -2.85, "r²SCAN": -3.28, "PBEsol": -3.48}, "principal_values_in_HSE06_MHz": [-8.76, -1.5, 1.25], "axis_of_b_in_HSE06": "0.00 0.96 0.28", "quadrupole_coupling_eQVzz/h_MHz": {"HSE06": -3.03, "DD-PBE0": -3.03, "r²SCAN": -2.76, "PBEsol": -2.57}, "η_in_HSE06": 0.56}, {"nucleus": "¹⁷O", "count": 2, "place_Å": "-1.24 0.73 3.08", "from_the_nearest_atom_with_the_most_spin_Å": 2.7, "neighbours": "1 Si at 1.60 Å and 2 Zr at 2.14 to 2.28 Å", "spin_on_each_atom": {"HSE06": 0.031, "DD-PBE0": 0.03, "r²SCAN": 0.038, "PBEsol": 0.045}, "spin_in_its_sphere_in_HSE06": {"s": 0.001, "p": 0.028}, "isotropic_a_MHz": {"HSE06": -1.92, "DD-PBE0": -1.93, "r²SCAN": -2.52, "PBEsol": -1.04}, "core's_part_of_a_in_HSE06_MHz": 2.35, "axial_b_MHz": {"HSE06": -2.92, "DD-PBE0": -2.89, "r²SCAN": -3.46, "PBEsol": -3.79}, "principal_values_in_HSE06_MHz": [-7.77, 1.22, 0.78], "axis_of_b_in_HSE06": "-0.19 0.78 0.59", "quadrupole_coupling_eQVzz/h_MHz": {"HSE06": -2.46, "DD-PBE0": -2.46, "r²SCAN": -2.19, "PBEsol": -2.02}, "η_in_HSE06": 0.94}, {"nucleus": "¹⁷O", "count": 1, "place_Å": "0.00 -1.55 -1.41", "from_the_nearest_atom_with_the_most_spin_Å": 2.7, "neighbours": "1 Si at 1.62 Å, 1 Zr at 2.20 Å and 1 Y at 2.27 Å", "spin_on_each_atom": {"HSE06": 0.018, "DD-PBE0": 0.018, "r²SCAN": 0.021, "PBEsol": 0.025}, "spin_in_its_sphere_in_HSE06": {"s": 0.001, "p": 0.015}, "isotropic_a_MHz": {"HSE06": -4.58, "DD-PBE0": -4.58, "r²SCAN": -4.85, "PBEsol": -3.83}, "core's_part_of_a_in_HSE06_MHz": 1.2, "axial_b_MHz": {"HSE06": -1.55, "DD-PBE0": -1.54, "r²SCAN": -1.7, "PBEsol": -1.82}, "principal_values_in_HSE06_MHz": [-7.68, -3.31, -2.74], "axis_of_b_in_HSE06": "0.00 0.04 1.00", "quadrupole_coupling_eQVzz/h_MHz": {"HSE06": -2.96, "DD-PBE0": -2.96, "r²SCAN": -2.82, "PBEsol": -2.72}, "η_in_HSE06": 0.77}], "zero_field_splitting": {"about": "It's for H = D(Sz² − S(S+1)/3) + E(Sx² − Sy²), and has only the electrons' magnetic dipole interaction, in one spin-polarised determinant. That leaves out spin–orbit coupling, which matters beside heavier atoms, or where two spins share one atom or a diatomic. It isn't corrected for spin contamination, which can change it by tens of per cent. A D or an E under about 150 MHz can be wholly the supercell's, and where E is near D/3, D's sign means little. Unless symmetry makes it zero, a small E beside a large D is rough, and is given only as a bound. It missed its check against 8 measured centres in diamond, SiC and h-BN: HSE06's median error in D's size was 42%, with 6 too large, and PBEsol's was 23%.", "D_MHz": {"HSE06": 45673, "DD-PBE0": 45987, "r²SCAN": 44646, "PBEsol": 35322}, "size_of_E_MHz": {"HSE06": "under 360", "DD-PBE0": "under 360", "r²SCAN": "under 440", "PBEsol": "under 290"}, "axis_in_HSE06": "0.00 0.85 0.52"}, "agreement_between_methods": {"about": "Each is against HSE06. The overlap is 1 − Σ|s − s′|/Σ(|s| + |s′|) over all atoms, and is 1 where their spins are the same. The counts and the mean are over the shells above that have a principal value of 5 MHz or more in HSE06, and the mean is of the changes' sizes, in the principal value whose axis lies nearest to that of HSE06's largest. DD-PBE0 has nearly HSE06's share of exact exchange in this host, so their agreement is little test.", "DD-PBE0": {"overlap_of_the_atoms'_spins": 1.0, "shells_with_the_same_sign_of_a": "7 of 7", "same_strongest_shell": true, "mean_change_in_the_largest_principal_value_percent": 1}, "r²SCAN": {"overlap_of_the_atoms'_spins": 0.97, "shells_with_the_same_sign_of_a": "7 of 7", "same_strongest_shell": true, "mean_change_in_the_largest_principal_value_percent": 20}, "PBEsol": {"overlap_of_the_atoms'_spins": 0.91, "shells_with_the_same_sign_of_a": "7 of 7", "same_strongest_shell": true, "mean_change_in_the_largest_principal_value_percent": 8}}, "host_crystal": {"space_group": "I4_1/amd", "primitive_cell_Å": ["3.3114 3.3114 2.9940", "-3.3114 -3.3114 2.9940", "3.3114 -3.3114 -2.9940"], "supercell_matrix": [[-3, -2, -2], [2, 0, -1], [0, -1, 2]], "nearest_image_Å": 13.8}, "run_times": ["a rough start in PBEsol or PBEsol+U, an HSE06 relaxation, and the couplings in HSE06 and then in the three other methods, in VASP (180 atoms): 15,768 s on 16 vCPUs (Intel Xeon).", "a rough start in PBEsol or PBEsol+U and an HSE06 relaxation of the other state, in VASP (180 atoms): 9,449 s on 16 vCPUs (AMD EPYC)."]}